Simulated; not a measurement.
{"formula": "Ni3Mo2O8(SeO3)", "space_group": "P-1", "property": "surface energy and band edges", "of": {"face": "(1 0 0)", "termination": "O, with Ni at 0.31 Å, O at 0.49 Å, O at 0.62 Å and MoO at 0.83 Å beneath it as cut"}, "method": {"name": "r²SCAN+U (U = 2.4 eV on Ni and 2.7 eV on Mo) on a slab, with HSE06 for the band edges that are marked so", "program": "dft", "known_error": "Magnets with a gap are untested, and on ten faces of other crystals ionisation energies were on average 0.8 eV too low in r²SCAN and 0.4 eV off in HSE06, and up to 1.7 and 1.1 too low. No slab in those tests had a U."}, "notes": ["The slab was started in the crystal's magnetic order, and no other was tried at the face.", "The band edges are the crystal's own, and leave out the face's states in the gap.", "The moments are sizes, for each element's outermost atoms, however deep those lie. Each is within a sphere whose radius is about 0.4 of its atom's shortest bond, so a change in that bond at the face changes the value by that alone.", "The cut isn't flat, but goes round some atoms.", "The cut breaks 12.9 Ni–O (2.09 to 2.12 Å) and 6.4 Mo–O (2.29 to 2.30 Å) bonds per nm², for the two new faces together.", "With a U, the d or f electrons at a face may have several states, and no other was sought.", "The slab is bare and stoichiometric. A learned potential (PET-OMat) chose its cut and starting positions, from which r²SCAN+U relaxed it, with its middle held. A reconstruction may have been missed.", "The remaining notes are on the crystal's structure and ground state.", "In our tests on oxides of divalent Mn or Ni, the gap in r²SCAN with a U was mostly too narrow, by up to 1.8 eV.", "r²SCAN+U can choose the wrong magnetic order, or give one to a crystal that really has none."], "caution": "The crystal's structure or ground state is in some doubt; see the notes after the results.", "values": {"surface_energy_J_per_m2": 0.7, "ionisation_energy_eV": 6.68, "electron_affinity_eV": 4.03, "ionisation_energy_hse06_eV": 7.31, "electron_affinity_hse06_eV": 3.79, "gap_at_face_eV": 2.5, "filled_surface_states_above_valence_top_eV": 0.15, "tensile_surface_stress_averaged_over_directions_N_per_m": 0.1, "outer_atoms_move_out_from_slab_middle_A": {"O": 0.07}, "moment_within_spheres_of_topmost_atoms_μB": {"Ni": 1.63}, "their_moment_within_spheres_in_the_crystal_μB": {"Ni": 1.69}}, "structure": {"cell": {"a": 6.47, "b": 6.474, "c": 9.998, "alpha": 74.05, "beta": 86.36, "gamma": 84.83}, "sites": [["Ni", "2i", 0.037, 0.3052, 0.1268], ["Ni", "2i", 0.2281, 0.6858, 0.6135], ["Ni", "2i", 0.3317, 0.322, 0.8699], ["Mo", "2i", 0.1126, 0.711, 0.2331], ["Mo", "2i", 0.2146, 0.2842, 0.4993], ["Se", "2i", 0.4679, 0.8559, 0.8196], ["O", "2i", 0.0108, 0.3621, 0.9124], ["O", "2i", 0.066, 0.9871, 0.1908], ["O", "2i", 0.086, 0.3432, 0.3248], ["O", "2i", 0.1248, 0.6506, 0.4343], ["O", "2i", 0.203, 0.0079, 0.557], ["O", "2i", 0.2177, 0.3515, 0.6736], ["O", "2i", 0.2837, 0.6668, 0.816], ["O", "2i", 0.3317, 0.9944, 0.9163], ["O", "2i", 0.3543, 0.3084, 0.0713], ["O", "2i", 0.3736, 0.6702, 0.1951], ["O", "2i", 0.4706, 0.3191, 0.4436]], "relaxed_in": "r²SCAN+U (U = 2.4 eV on Ni and 2.7 eV on Mo)", "starting_structure": "a measured one from the Crystallography Open Database", "slab": {"atoms": 102, "thickness_A": 19.3, "surface_cell": {"a": 6.47, "b": 10.0, "gamma": 74.0}}}, "ground_state": {"method": "r²SCAN+U", "program": "dft", "energy_above_hull_meV_per_atom": 0, "magnetic_order": "ferromagnetic", "kind_of_order_is_decided_in_this_method": false}, "notes_on_the_results": {"notes": ["The remaining notes are on the crystal's structure and ground state.", "The magnetic order is undecided, since the lowest states are too close to rank with confidence.", "The gap depends on the order: in r²SCAN+U and on the same k-points, another state, with opposed spins and no net moment, has a gap that is 0.14 eV wider."]}, "run_times": {"this_property": ["The learned potential PET-OMat, first guess at the structure, which DFT may not use (34 atoms): 11 s on 4 vCPUs (AMD EPYC).", "The learned potential PET-OMat, screening and relaxations of candidate slabs, 4 runs: from 2.2 min (at most 96 atoms, 1 face) to 6.3 min (at most 200 atoms, 6 faces) on 16 vCPUs, summing to 16 min.", "r²SCAN+U relaxation in a fixed cell, 8 runs (spin-polarised, cell with vacuum): from 49 s (68 atoms, 6 k-points, 5 steps) to 2.0 min (102 atoms, 6 k-points, 5 steps) on 16 vCPUs (AMD EPYC), summing to 12 min.", "r²SCAN+U single point, 15 runs (spin-polarised): from 19 s (68 atoms, 4 k-points, cell with vacuum) to 3.0 min (102 atoms, 16 k-points, cell with vacuum) on 16 vCPUs (AMD EPYC), summing to 18 min.", "r²SCAN+U single point with band energies, 5 runs (spin-polarised): from 17 s (34 atoms, 24 k-points, bands at 1 k-point) to 7.7 min (102 atoms, 12 k-points, bands at 17 k-points, cell with vacuum) on 16 vCPUs (AMD EPYC), summing to 20 min.", "HSE06 single point with band energies (34 atoms, 24 k-points, bands at 4 k-points, spin-polarised): 79 s on 32 vCPUs (AMD EPYC).", "HSE06 single point, 4 runs (68 atoms, 4 k-points, spin-polarised, cell with vacuum): 2.5 to 5.7 min each on 16 vCPUs, summing to 15 min.", "Together these used 22 vCPU-hours.", "These runs were for 4 cuts of its faces together."]}}